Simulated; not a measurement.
{"material": "amorphous SiO₂/largely crystalline HfO₂ with an oxide layer of 50% Al and 50% Ta", "family": "dipole layers between amorphous silica and largely crystalline hafnia", "design": {"dopant": "Ta", "codopant": "Al", "share": 50}, "added_cations_1e14_per_cm2": {"Al": 3.63, "Ta": 3.63}, "method": "Learned potentials made this structure. NEP89 quenched the two films, and PET-MAD relaxed them, and then, with every mass set to 25 u, melted the middle of the stack at 5000 K, held it at 3200 K for 4.5 ps, cooled it to 1400 K in 9 ps and then to 100 K, and relaxed it. r²SCAN at 500 eV (PAW, Γ point, dipole correction) then relaxed it for up to 12 steps, towards 0.12 eV/Å. Atoms tagged 0 stayed where the potentials put them, and those tagged 2 moved as one body. The undoped stacks' and crystalline oxides' values were calculated beforehand in the DFT code, with the same PAW files. A threshold shift is the vacuum step of a blank, which is the same stack with a layer of HfO₂, less this stack's.", "check_against_measurements": "This method missed its check: for six elements, differences between mean shifts were 0.32 V off, where 0.25 was allowed and predicting no change gives 0.44. That supports a large change's direction, and not its size. The other quantities are unchecked. Measured with Al alone, in other stacks: +40 mV for each 10¹⁴/cm² (Suarez-Segovia et al., IEEE Electron Device Letters), and +0.12 V for 0.56 nm of its oxide (Zheng et al., IEEE Transactions on Electron Devices, 2022).", "limits": "There is no silicon channel, gate metal or fixed charge, and the layer was put at the interface by hand. The potentials have no explicit long-range electrostatics. PET-MAD's energies favour large dipoles more than r²SCAN's do, so it probably exaggerates differences between layers. The slab's free faces can set its gap. The melt's height is fixed by an assumed volume for each oxide, which the added thickness mostly repeats.", "note": "This is one small glass. Its step scatters from glass to glass by 0.6 to 1.2 V, depending on the layer, so only the mean of many is a prediction. A state's shares are as the DFT code divides it among the atoms, and another division would give other shares.", "zero_of_the_shifts": "The blank only adds HfO₂ to HfO₂, which should shift nothing, yet its vacuum step lies 0.26 ± 0.05 V from that of the stack with no layer, for an unknown cause. So the zero of these shifts is unsure by about that much, and those from the blank were mostly more negative than the measured ones.", "threshold_shift_of_all_cells_V": {"mean": 0.101, "standard_error": 0.066, "cells": 125, "mean_from_the_stack_with_no_layer": 0.368}, "r2SCAN": {"vacuum_step_hafnia_less_silica_eV": -1.929, "slab_gap_eV": 3.746, "highest_filled_state_shares": {"O": 0.94, "Si": 0.01, "Hf": 0.01, "Al": 0.04, "Ta": 0.0}, "lowest_empty_state_shares": {"O": 0.39, "Si": 0.0, "Hf": 0.33, "Al": 0.0, "Ta": 0.28}, "threshold_shift_V": 0.758, "largest_force_left_eV_per_angstrom": 0.184, "dopants": {"Al": {"effective_coordination_number": 4.16, "oxygen_bond_angstrom": 1.783, "share_of_its_oxygens_on_Si": 0.08, "share_of_its_oxygens_on_Hf": 0.42}, "Ta": {"effective_coordination_number": 4.2, "oxygen_bond_angstrom": 1.875, "share_of_its_oxygens_on_Si": 0.12, "share_of_its_oxygens_on_Hf": 0.56}}, "Si_O_Si_bridges": 46, "oxygens_on_one_Si": 4, "O_O_bonds": 0}, "structure_from_the_learned_potentials": {"cell_angstrom": [10.5, 10.5, 29.0], "elements": "O O O O O Si Si O O O O O O O Si O O Si O O O Si Si Si Si O O Si O O O Si O Si O O O O O O O Si O O O Si O Si O O Si Si O O Si O Si O O Si Si O O O Si O Si O O Si O Si Hf Hf Hf Hf Hf O O O O Hf O O Hf O Hf Hf Hf O O O O Hf O Hf O O O O O O O O O O O O O O O Hf Hf O Hf O Hf O O O Hf O Hf O O O O Hf O Hf O Hf Hf Hf O O O O O O O O O Hf Al O O O O O Ta O O Al O O O O Al Ta O Ta Al O O O O Ta", "tags": "111011110011111000011110100010110000011011011000010000010010110001100001212121212122212122111222111222212211211212212212111122111111212212212211111111111111111111111111", "positions_angstrom": [[2.255, 8.232, 13.29], [2.289, 8.263, 10.654], [2.066, 4.97, 10.047], [6.349, 4.383, 5.697], [6.951, 9.001, 9.181], [1.339, 8.185, 11.974], [1.439, 5.264, 11.528], [4.914, 6.413, 11.433], [3.03, 7.819, 6.05], [0.044, 4.913, 8.428], [1.337, 2.394, 10.253], [7.55, 2.938, 12.536], [8.258, 10.131, 11.291], [7.164, 5.072, 11.214], [2.701, 1.602, 10.563], [4.617, 9.996, 6.218], [5.6, 1.878, 5.704], [1.66, 4.864, 8.484], [2.139, 3.711, 7.452], [0.702, 6.686, 11.799], [7.314, 7.658, 11.375], [6.513, 3.642, 11.577], [2.49, 9.159, 9.335], [7.954, 4.515, 5.962], [6.411, 6.424, 10.82], [3.749, 8.804, 8.398], [10.024, 2.492, 7.383], [2.183, 3.877, 5.831], [6.273, 2.84, 10.16], [4.959, 3.397, 7.777], [10.35, 0.236, 9.928], [10.45, 2.805, 10.998], [3.728, 3.622, 5.401], [8.817, 10.15, 6.098], [9.662, 0.844, 5.366], [1.021, 2.878, 5.236], [1.15, 9.013, 8.396], [5.095, 4.024, 12.446], [6.343, 6.474, 9.208], [2.187, 6.271, 7.889], [0.317, 4.134, 11.86], [4.319, 5.508, 12.655], [5.723, 0.973, 8.176], [9.397, 8.382, 9.741], [2.676, 0.134, 9.938], [6.803, 7.678, 8.248], [1.872, 5.429, 5.422], [10.202, 9.527, 8.88], [5.679, 7.827, 7.08], [2.992, 1.642, 12.179], [5.149, 3.364, 6.149], [10.038, 2.383, 5.755], [9.385, 9.998, 7.599], [8.171, 4.303, 7.577], [5.798, 0.552, 6.594], [3.876, 2.324, 9.772], [9.48, 3.697, 8.325], [8.848, 3.365, 5.215], [10.031, 1.598, 12.007], [4.233, 8.568, 6.884], [7.969, 8.804, 10.442], [9.334, 3.124, 9.843], [7.244, 10.468, 6.214], [8.555, 5.945, 5.445], [9.135, 7.288, 6.164], [2.726, 5.16, 12.524], [5.266, 2.349, 8.978], [8.223, 7.359, 7.523], [0.26, 7.228, 6.342], [1.817, 6.752, 6.378], [8.934, 8.699, 5.363], [9.817, 0.079, 11.481], [0.953, 1.286, 23.348], [0.795, 4.717, 19.655], [3.547, 3.036, 22.264], [10.23, 7.989, 19.738], [8.795, 6.536, 22.24], [3.801, 3.39, 15.024], [2.431, 4.785, 21.968], [6.257, 3.337, 19.881], [7.676, 4.787, 21.956], [3.762, 10.083, 16.776], [4.918, 3.04, 23.737], [7.36, 10.03, 23.774], [6.212, 1.284, 23.36], [9.716, 1.236, 17.554], [3.548, 6.538, 22.261], [5.592, 1.27, 19.744], [8.793, 10.036, 22.239], [2.104, 3.034, 23.785], [10.2, 5.172, 18.043], [9.046, 3.24, 20.115], [8.855, 6.531, 20.073], [6.212, 4.786, 23.357], [10.162, 3.036, 23.715], [0.957, 4.783, 23.35], [3.52, 6.068, 16.404], [2.532, 4.567, 18.582], [9.131, 4.841, 15.262], [4.957, 1.292, 21.778], [4.958, 8.286, 21.777], [7.361, 6.536, 23.771], [2.103, 6.536, 23.777], [3.835, 6.501, 20.181], [7.677, 8.285, 21.953], [10.204, 1.289, 21.759], [3.751, 2.752, 20.143], [6.151, 5.971, 19.268], [10.205, 8.29, 21.76], [4.454, 6.376, 14.012], [6.244, 9.713, 19.693], [6.214, 8.283, 23.355], [4.526, 4.637, 19.578], [7.36, 3.037, 23.773], [0.956, 8.287, 23.348], [1.124, 6.673, 19.83], [3.546, 10.039, 22.26], [4.916, 10.039, 23.732], [7.467, 1.239, 18.73], [2.102, 10.036, 23.781], [5.172, 7.914, 19.523], [9.622, 8.693, 17.933], [2.524, 1.169, 19.286], [3.692, 10.363, 20.229], [10.163, 6.537, 23.715], [4.917, 6.538, 23.737], [4.835, 3.946, 17.676], [7.757, 9.667, 18.342], [4.525, 1.04, 18.097], [2.856, 7.492, 14.98], [1.014, 2.577, 19.63], [7.695, 4.611, 19.343], [8.794, 3.037, 22.24], [9.845, 1.351, 19.59], [2.429, 1.288, 21.965], [10.205, 4.784, 21.762], [4.081, 8.652, 18.156], [2.432, 8.29, 21.967], [4.955, 4.791, 21.777], [8.948, 9.964, 20.099], [10.161, 10.042, 23.714], [7.676, 1.285, 21.962], [0.864, 10.373, 19.336], [0.53, 10.029, 17.025], [7.37, 1.779, 13.788], [1.414, 3.82, 16.17], [6.521, 5.603, 15.847], [0.23, 9.386, 12.12], [3.476, 0.553, 14.941], [4.652, 8.546, 15.519], [6.194, 7.437, 15.855], [5.645, 1.43, 13.604], [2.157, 0.806, 17.318], [8.433, 9.805, 15.039], [10.112, 9.77, 15.406], [7.5, 2.545, 15.432], [1.027, 6.58, 15.411], [8.258, 0.354, 13.746], [7.606, 4.249, 15.897], [3.33, 4.299, 16.673], [2.128, 8.915, 16.332], [3.934, 1.902, 13.827], [8.007, 1.794, 17.045], [6.632, 8.028, 17.616], [7.598, 0.037, 16.509], [7.566, 8.22, 14.984], [7.89, 3.699, 17.571], [0.169, 5.174, 16.194]]}, "structure_after_r2SCAN": {"cell_angstrom": [10.5, 10.5, 29.0], "elements": "O O O O O Si Si O O O O O O O Si O O Si O O O Si Si Si Si O O Si O O O Si O Si O O O O O O O Si O O O Si O Si O O Si Si O O Si O Si O O Si Si O O O Si O Si O O Si O Si Hf Hf Hf Hf Hf O O O O Hf O O Hf O Hf Hf Hf O O O O Hf O Hf O O O O O O O O O O O O O O O Hf Hf O Hf O Hf O O O Hf O Hf O O O O Hf O Hf O Hf Hf Hf O O O O O O O O O Hf Al O O O O O Ta O O Al O O O O Al Ta O Ta Al O O O O Ta", "tags": "111011110011111000011110100010110000011011011000010000010010110001100001212121212122212122111222111222212211211212212212111122111111212212212211111111111111111111111111", "positions_angstrom": [[2.227, 7.966, 13.285], [2.332, 8.351, 10.684], [2.118, 4.929, 10.038], [6.349, 4.383, 5.697], [6.924, 8.978, 9.204], [1.34, 8.126, 11.953], [1.475, 5.223, 11.503], [4.999, 6.299, 11.387], [3.03, 7.819, 6.05], [0.044, 4.913, 8.428], [1.347, 2.385, 10.211], [7.485, 2.681, 12.543], [8.262, 10.121, 11.217], [7.238, 4.953, 11.257], [2.702, 1.576, 10.491], [4.617, 9.996, 6.218], [5.6, 1.878, 5.704], [1.66, 4.864, 8.484], [2.139, 3.711, 7.452], [0.707, 6.638, 11.67], [7.396, 7.572, 11.354], [6.58, 3.491, 11.526], [2.489, 9.169, 9.308], [7.954, 4.515, 5.962], [6.517, 6.316, 10.801], [3.749, 8.804, 8.398], [10.024, 2.492, 7.383], [2.183, 3.877, 5.831], [6.393, 2.777, 10.068], [4.959, 3.397, 7.777], [10.384, 0.202, 9.957], [10.472, 2.764, 10.991], [3.728, 3.622, 5.401], [8.817, 10.15, 6.098], [9.662, 0.844, 5.366], [1.021, 2.878, 5.236], [1.15, 9.013, 8.396], [5.103, 3.832, 12.259], [6.428, 6.42, 9.194], [2.187, 6.271, 7.889], [0.392, 4.071, 11.876], [4.421, 5.3, 12.529], [5.723, 0.973, 8.176], [9.407, 8.361, 9.72], [2.697, 0.186, 9.74], [6.803, 7.678, 8.248], [1.872, 5.429, 5.422], [10.202, 9.527, 8.88], [5.679, 7.827, 7.08], [2.874, 1.39, 12.115], [5.149, 3.364, 6.149], [10.038, 2.383, 5.755], [9.385, 9.998, 7.599], [8.171, 4.303, 7.577], [5.798, 0.552, 6.594], [3.944, 2.354, 9.861], [9.48, 3.697, 8.325], [8.848, 3.365, 5.215], [10.047, 1.56, 12.009], [4.233, 8.568, 6.884], [7.982, 8.761, 10.424], [9.351, 3.122, 9.853], [7.244, 10.468, 6.214], [8.555, 5.945, 5.445], [9.135, 7.288, 6.164], [2.773, 5.194, 12.537], [5.283, 2.343, 8.968], [8.223, 7.359, 7.523], [0.26, 7.228, 6.342], [1.817, 6.752, 6.378], [8.934, 8.699, 5.363], [9.825, 0.029, 11.503], [0.883, 0.494, 23.15], [0.793, 3.966, 19.445], [3.477, 2.245, 22.065], [10.157, 7.243, 19.535], [8.726, 5.744, 22.042], [3.928, 2.856, 14.793], [2.361, 3.993, 21.77], [6.175, 2.57, 19.7], [7.606, 3.995, 21.757], [3.654, 9.402, 16.622], [4.848, 2.249, 23.539], [7.29, 9.239, 23.575], [6.142, 0.493, 23.161], [9.598, 0.492, 17.359], [3.478, 5.746, 22.062], [5.51, 0.495, 19.557], [8.724, 9.244, 22.041], [2.035, 2.242, 23.586], [10.23, 4.394, 17.818], [8.929, 2.431, 19.938], [8.788, 5.756, 19.875], [6.143, 3.994, 23.159], [10.092, 2.244, 23.517], [0.887, 3.992, 23.152], [3.54, 5.43, 16.185], [2.513, 3.835, 18.368], [9.135, 3.961, 15.096], [4.888, 0.501, 21.58], [4.888, 7.495, 21.578], [7.291, 5.744, 23.573], [2.033, 5.745, 23.579], [3.769, 5.718, 19.984], [7.607, 7.494, 21.754], [10.135, 0.498, 21.56], [3.665, 1.985, 19.955], [6.087, 5.21, 19.062], [10.135, 7.498, 21.562], [4.702, 6.018, 13.96], [6.152, 8.937, 19.475], [6.144, 7.492, 23.157], [4.48, 3.866, 19.39], [7.291, 2.246, 23.575], [0.887, 7.495, 23.15], [1.044, 5.915, 19.67], [3.476, 9.248, 22.062], [4.847, 9.248, 23.534], [7.36, 0.471, 18.531], [2.032, 9.245, 23.583], [5.06, 7.165, 19.272], [9.51, 7.924, 17.73], [2.413, 0.407, 19.124], [3.603, 9.592, 20.039], [10.094, 5.746, 23.516], [4.847, 5.746, 23.538], [4.826, 3.241, 17.463], [7.636, 8.884, 18.079], [4.422, 0.322, 17.926], [2.735, 6.896, 14.826], [0.913, 1.813, 19.447], [7.622, 3.866, 19.202], [8.724, 2.245, 22.042], [9.728, 0.577, 19.395], [2.359, 0.497, 21.767], [10.135, 3.993, 21.564], [3.911, 7.926, 17.989], [2.362, 7.498, 21.769], [4.885, 3.999, 21.579], [8.836, 9.179, 19.894], [10.091, 9.25, 23.516], [7.606, 0.494, 21.764], [0.75, 9.59, 19.152], [0.382, 9.294, 16.829], [7.308, 1.313, 13.595], [1.48, 3.084, 15.922], [6.584, 4.981, 15.635], [0.242, 9.329, 12.139], [3.499, -0.002, 14.83], [4.509, 7.976, 15.394], [6.047, 6.766, 15.476], [5.624, 0.885, 13.235], [2.019, 0.071, 17.168], [8.315, 9.206, 14.789], [9.97, 9.005, 15.211], [7.289, 1.884, 15.31], [0.982, 5.852, 15.217], [8.329, -0.037, 13.653], [7.553, 3.566, 15.759], [3.345, 3.659, 16.46], [2.002, 8.216, 16.162], [3.94, 1.326, 13.69], [7.878, 1.086, 16.868], [6.47, 7.334, 17.32], [7.482, -0.653, 16.292], [7.367, 7.672, 14.628], [7.845, 2.98, 17.424], [0.173, 4.385, 15.972]]}, "run_times": ["melt and quench of 2 cells with the learned potential PET-MAD, 64 runs (168 atoms): 2,241 to 5,120 s each on 4 vCPUs (AMD EPYC, Intel Xeon).", "r²SCAN relaxation, 128 runs (168 atoms): 85 to 1,260 s each on 16 vCPUs (AMD EPYC, Intel Xeon).", "HSE06 single point, 3 runs (168 atoms): 426 to 1,190 s each on 16 vCPUs (AMD EPYC, Intel Xeon)."]}